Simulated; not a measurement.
{"material": "P4/mbm Ta₃B₂(110) on Pm-3m TmTl(110)", "family": "joints between two conductors", "design": {"substrate": "TmTl", "film": "Ta3B2", "fit": 1}, "method": "One abrupt interface between two stoichiometric slabs in vacuum, at 0 K, with the film strained to the substrate. Indices are on the axes of each space group's standard setting. Each crystal was relaxed beforehand in r²SCAN+rVV10 in VASP. The learned potential PET-MAD ranked its faces and endings, and with D3 chose the arrangement, and but for magnetic metals and some other magnets set the film's thinning and inner displacements and each slab's far face, which DFT holds as they are. r²SCAN+rVV10 in our DFT code (PAW, 480 eV, dipole correction) relaxed up to 6 Å on each side of the interface, and the same atoms of each slab alone, for up to three pairs of endings. The values are those of the pair with the highest work of separation less the cost of its two cuts, which is the potential's less what the bare slabs gain in DFT.", "check_against_measurements": {"summary": "The works were compared with published values for 30 pairs. The 6 pairs of solid elements, whose values rest on estimated surface energies, were 0.27 J/m² off (root mean square), but the 24 of a metal on a carbide, nitride or boride, mostly measured as liquid drops and then raised by 28% (the median by which the solid metals' calculated surface energies exceed their liquids' measured surface tensions), were 1.3 J/m² too high on average, and their differences hardly beat predicting none (1.15 against 1.26 J/m²). The work functions of 41 faces, nearly all of elements, were 0.31 eV off, and 0.11 eV too low on average. Works between other compounds, and the distance, are unchecked. About a fifth of the library was added after this comparison: most of its magnets, ordered alloys and semimetals, every crystal of over 24 atoms, and those with Pr, Nd or a noble gas.", "properties": {"work of separation": {"bar": "missed, with an error in a change of 1.18 J/m², against a bar of 0.45 and 1.44 for predicting no change", "least_change_taken_as_resolved": "1.45 J/m²"}, "contact potential": {"bar": "missed, with an error in a change of 0.41 eV, against a bar of 0.30 and 0.82 for predicting no change", "least_change_taken_as_resolved": "0.45 eV"}}}, "known_limit": "Where our DFT code holds a lanthanide's 4f shell in the core, it uses pslibrary's PAW files with an added f projector. That projector was set by agreement with VASP, so a repeat in VASP isn't wholly independent.", "warnings": ["The 4f electrons of Tm are held in the core, as for a trivalent atom, by pslibrary's PAW files with an added f projector that was set by agreement with VASP.", "Nothing tests how far the two crystals would react in time, or whether this interface could be grown. Other faces, endings or oxygen contents can give very different values."], "substrate": {"formula": "TmTl", "space_group": "Pm-3m", "lattice_lengths_A": [3.707, 3.707, 3.707], "face": "(110)", "cells_in_the_ending": 1, "outer_planes_before_relaxing": "TmTl, TmTl at 2.6 Å", "on_the_relaxed_bare_face": "each element's outermost atom lies at a depth of 0.0 Å for Tl and 0.2 Å for Tm", "bare_work_function_eV": 3.87}, "film": {"formula": "Ta3B2", "space_group": "P4/mbm", "lattice_lengths_A": [6.169, 6.169, 3.28], "face": "(110)", "cells_in_the_ending": 1, "outer_planes_before_relaxing": "Ta, Ta₂ at 0.6 Å, Ta at 1.3 Å, B at 1.9 Å", "on_the_relaxed_bare_face": "each element's outermost atom lies at a depth of 0.0 Å for Ta and 1.7 Å for B", "note": "The lattice lengths are the unstrained crystal's, and the bare levels the strained film's.", "bare_work_function_eV": 4.89}, "fit": "2 cells of Ta₃B₂(110) on 3 of TmTl(110), with [001] along [1-11], in 58.3 Å² and 90 atoms; the film is strained by +4.1% and −2.1% in the plane and −0.4% along its normal", "values": {"work_of_separation_J_per_m2": 3.21, "shortest_distance_across_A": 2.99, "contact_potential_eV": 1.01}, "standard_errors": {"work_of_separation_J_per_m2": 0.11, "contact_potential_eV": 0.11, "shortest_distance_across_A": 0.23}, "definitions": {"work_of_separation_J_per_m2": "The energy to part the interface into two relaxed slabs, with the film still strained.", "shortest_distance_across_A": "The shortest distance between an atom of the substrate and one of the film.", "contact_potential_eV": "The film's work function less the substrate's, on the bare faces that join.", "standard_errors": "Rough allowances for tied endings, a field in a slab, charge in r²SCAN's bands or a semimetal's gap on the k-mesh. They aren't statistical, and leave out the method's own error."}, "search": ["the learned potential PET-MAD, with D3's dispersion, relaxed 30 placings of 3 pairs of endings, and has a work of separation of 3.33 J/m² for this one", "TmTl ends, before relaxing and in one cell of its face, in TmTl, TmTl at 2.6 Å", "Ta₃B₂ ends, before relaxing and in one cell of its face, in Ta, Ta₂ at 0.6 Å, Ta at 1.3 Å, B at 1.9 Å", "the potential has no spin, and was given Y in place of Tm"], "other_endings": ["in the same DFT with Ta₃B₂ ending in B, Ta₂B₂ at 0.9 Å, B at 1.9 Å, Ta at 2.5 Å, which ranks 0.21 J/m² behind: contact potential +1.24 eV and work of separation 2.99 J/m², with a bare work function of 5.11 eV for Ta₃B₂ and B–Tl nearest across (its joined cell's furthest atom, of Tm, moved 0.94 Å)", "in the same DFT with Ta₃B₂ ending in Ta, Ta at 0.6 Å, B at 1.2 Å, Ta₂B₂ at 2.2 Å (the cut goes through a plane of Ta₂, and leaves it partly filled, with Ta), which ranks 0.34 J/m² behind: contact potential +0.01 eV and work of separation 3.00 J/m², with a bare work function of 3.89 eV for Ta₃B₂ and B–Tm nearest across (its joined cell's furthest atom, of Tm, moved 1.32 Å; less sure, for a rearranged joined cell and a slab that may have changed form)", "another pair of endings ties with the first, in this ranking or in the potential's alone, so its values could have come first"], "bonding": "shortest distance across 2.99 Å (Ta–Tl, the film's atom first); contacts within 1.17 times their covalent radii and 0.7 Å of both atoms' shortest: Ta–Tl 17.1 per nm² at 2.99–3.59 Å, Ta–Tm 17.1 per nm² at 3.07–3.55 Å", "structure": {"cell_A": [[3.707, 5.243, 0.0], [-7.415, 5.243, 0.0], [0.0, 0.0, 38.4]], "symbols": "Tm Tl Tm Tl Tm Tl Tm Tl Tm Tl Tm Tl Tm Tl Tm Tl Tm Tl Tm Tl Tm Tl Tm Tl Tm Tl Tm Tl Tm Tl B Ta Ta B B B Ta Ta Ta Ta B Ta Ta B B B Ta Ta Ta Ta B Ta Ta B B B Ta Ta Ta Ta B Ta Ta B B B Ta Ta Ta Ta B Ta Ta B B B Ta Ta Ta Ta B Ta Ta B B B Ta Ta Ta Ta", "substrate_atoms": 30, "positions_from_the_learned_potential_A": [[-3.72, 5.25, 6.68], [-1.86, 7.87, 6.58], [-3.71, 7.87, 9.41], [-1.86, 5.25, 9.39], [-3.71, 5.24, 12.09], [-1.85, 7.86, 12.09], [-3.7, 8.03, 14.77], [-1.81, 5.36, 14.79], [-3.79, 5.39, 17.28], [-2.03, 8.17, 17.45], [-0.01, 0.01, 6.68], [1.85, 2.63, 6.58], [-0.0, 2.63, 9.41], [-5.56, 5.25, 9.39], [0.0, 0.0, 12.09], [1.85, 2.62, 12.09], [0.0, 2.85, 14.87], [-5.59, 5.46, 14.64], [-0.02, 0.49, 17.38], [1.95, 3.05, 17.5], [-0.01, 5.25, 6.68], [-1.86, 2.63, 6.58], [-3.71, 2.63, 9.41], [1.85, 5.25, 9.39], [0.0, 5.24, 12.09], [-1.85, 2.62, 12.09], [-3.69, 2.7, 14.93], [1.84, 5.46, 14.79], [-0.17, 5.26, 17.94], [-2.14, 2.77, 18.11], [-4.72, 6.21, 31.82], [-2.53, 6.62, 31.19], [-5.07, 8.42, 31.19], [-1.86, 4.17, 30.99], [-0.19, 3.0, 30.99], [-4.73, 6.21, 30.1], [-0.1, 4.9, 29.68], [0.85, 2.26, 28.99], [-2.9, 4.91, 28.98], [-3.8, 7.52, 28.33], [-1.02, 3.59, 27.74], [1.22, 3.97, 26.81], [-1.41, 5.82, 26.8], [-5.53, 6.77, 26.8], [-3.93, 5.65, 26.8], [-1.02, 3.59, 25.86], [-3.8, 7.52, 25.26], [-2.88, 4.9, 24.63], [0.83, 2.27, 24.63], [-0.1, 4.9, 24.01], [-4.73, 6.21, 23.4], [-2.48, 6.59, 22.47], [-5.12, 8.45, 22.45], [-1.86, 4.16, 22.47], [-0.2, 2.99, 22.46], [-4.72, 6.23, 21.54], [-0.1, 4.9, 21.06], [0.81, 2.28, 20.15], [-2.83, 4.91, 20.21], [-3.78, 7.51, 19.8], [-2.87, 8.83, 31.82], [-4.38, 4.0, 31.19], [-6.93, 5.8, 31.19], [-0.0, 6.8, 30.99], [1.66, 5.62, 30.99], [-2.88, 8.83, 30.1], [-1.95, 2.28, 29.68], [2.71, 4.89, 28.99], [-1.04, 7.53, 28.98], [-5.66, 4.9, 28.33], [0.83, 6.21, 27.74], [-0.64, 1.35, 26.81], [-3.26, 3.2, 26.8], [-3.68, 9.4, 26.8], [-2.07, 8.27, 26.8], [0.83, 6.21, 25.86], [-5.66, 4.9, 25.26], [-1.02, 7.52, 24.63], [2.69, 4.9, 24.63], [-1.95, 2.27, 24.02], [-2.88, 8.83, 23.4], [-4.34, 3.97, 22.46], [-6.97, 5.83, 22.45], [0.0, 6.81, 22.46], [1.67, 5.62, 22.47], [-2.88, 8.83, 21.53], [-1.94, 2.25, 21.02], [2.63, 4.87, 20.17], [-0.97, 7.52, 20.18], [-5.65, 4.91, 19.82]], "relaxed_positions_A": [[-3.72, 5.25, 6.68], [-1.86, 7.87, 6.58], [-3.71, 7.87, 9.41], [-1.86, 5.25, 9.39], [-3.71, 5.24, 12.09], [-1.85, 7.86, 12.09], [-3.69, 7.99, 14.71], [-1.81, 5.33, 14.74], [-3.76, 5.36, 17.23], [-1.96, 8.13, 17.35], [-0.01, 0.01, 6.68], [1.85, 2.63, 6.58], [-0.0, 2.63, 9.41], [-5.56, 5.25, 9.39], [0.0, 0.0, 12.09], [1.85, 2.62, 12.09], [-0.02, 2.82, 14.88], [-5.56, 5.44, 14.6], [0.03, 0.37, 17.27], [1.91, 3.0, 17.36], [-0.01, 5.25, 6.68], [-1.86, 2.63, 6.58], [-3.71, 2.63, 9.41], [1.85, 5.25, 9.39], [0.0, 5.24, 12.09], [-1.85, 2.62, 12.09], [-3.66, 2.65, 14.9], [1.84, 5.4, 14.74], [-0.2, 5.19, 17.9], [-2.12, 2.66, 18.0], [-4.74, 6.21, 31.72], [-2.54, 6.62, 31.09], [-5.09, 8.42, 31.1], [-1.87, 4.18, 30.9], [-0.21, 3.0, 30.9], [-4.74, 6.21, 30.0], [-0.11, 4.9, 29.59], [0.84, 2.27, 28.89], [-2.91, 4.92, 28.89], [-3.82, 7.52, 28.24], [-1.04, 3.59, 27.65], [1.2, 3.97, 26.71], [-1.42, 5.83, 26.71], [-5.55, 6.78, 26.71], [-3.94, 5.65, 26.71], [-1.04, 3.59, 25.77], [-3.82, 7.52, 25.17], [-2.89, 4.9, 24.54], [0.82, 2.28, 24.53], [-0.11, 4.9, 23.93], [-4.74, 6.22, 23.31], [-2.5, 6.6, 22.37], [-5.13, 8.45, 22.35], [-1.88, 4.17, 22.38], [-0.19, 2.98, 22.36], [-4.74, 6.23, 21.44], [-0.12, 4.9, 20.99], [0.79, 2.28, 20.06], [-2.82, 4.89, 20.11], [-3.79, 7.52, 19.71], [-2.88, 8.83, 31.72], [-4.4, 4.0, 31.09], [-6.94, 5.8, 31.1], [-0.02, 6.8, 30.9], [1.65, 5.62, 30.9], [-2.89, 8.83, 30.0], [-1.96, 2.28, 29.59], [2.69, 4.89, 28.89], [-1.06, 7.54, 28.89], [-5.67, 4.9, 28.24], [0.82, 6.21, 27.65], [-0.65, 1.35, 26.71], [-3.27, 3.2, 26.71], [-3.69, 9.4, 26.71], [-2.09, 8.27, 26.71], [0.82, 6.21, 25.77], [-5.67, 4.9, 25.17], [-1.04, 7.52, 24.54], [2.68, 4.9, 24.53], [-1.96, 2.28, 23.93], [-2.89, 8.83, 23.3], [-4.35, 3.97, 22.36], [-6.98, 5.83, 22.35], [-0.02, 6.81, 22.37], [1.67, 5.62, 22.37], [-2.89, 8.83, 21.44], [-1.95, 2.26, 20.96], [2.6, 4.91, 20.06], [-0.98, 7.5, 20.1], [-5.66, 4.9, 19.73]], "largest_force_eV_per_A": 0.049}, "run_times": ["structure search with the learned potential PET-MAD and D3 (90 atoms): 181 s on 16 vCPUs (AMD EPYC).", "r²SCAN+rVV10 relaxation of a slab in our DFT code, 7 runs (30 to 90 atoms): 83 to 459 s each on 16 vCPUs (Intel Xeon).", "r²SCAN+rVV10 single point of a slab in our DFT code, 7 runs (30 to 90 atoms): 50 to 482 s each on 16 vCPUs (AMD EPYC, Intel Xeon)."]}